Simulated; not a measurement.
{"formula": "MoO3", "space_group": "P6_3/m", "property": "point defect", "of": {"defect": "Ta on Mo's site"}, "method": {"name": "DD-RSH-CAM supercell at one k-point, with the atoms held where r²SCAN left them after a search in PBEsol, and corrected for its size", "program": "VASP 6.6.1, with our DFT code for the band gap and the permittivities, and pydefect 0.10.1 for the correction", "known_error": "Four deep acceptors' levels were 0.4 to 1.2 eV deeper than measured."}, "notes": ["Charges from +3 to −1 were calculated, in a supercell of 72 atoms whose images lie 10.7 Å apart. There, at one mean-value k-point, away from Γ, VASP relaxed 15 defect structures with PBEsol, and then, with r²SCAN, the best at each charge that the defect held. A relaxation stops, often at its first step in the second functional, once it is predicted to gain under 4 meV more in the first or 8 meV in the second, and that gain is counted. One that runs out of steps may have up to 50 meV left. The size correction (after Kumagai and Oba) uses a static permittivity of 7.7 to 15.1 by axis.", "VASP then ran DD-RSH-CAM on five of the defect's structures and on the perfect cell, with the atoms held. Those are the states that were stable in r²SCAN or might become so, with any other spin that lay lowest in PBEsol but that neither of the two could hold, and the hybrid hasn't tested any other charge. The valence-band top is the perfect cell's highest level, moved by r²SCAN's step from its k-point to the true top, and the gap of 6.0 eV is DD-RSH-CAM's by our DFT code. DD-RSH-CAM's share of exact exchange falls from 100% at short range to 27% at long range, which is the inverse of the crystal's electronic permittivity, and is half way between at 0.4 Å. Where a band edge is made of d levels whose shell isn't full, DD-RSH-CAM's gap can be far too wide: by 1 to 3 eV in the monoxides from MnO to NiO (Liu et al., 2020, J. Phys.: Condens. Matter 32, 015502). In our tests it is 0.7 eV too wide in TiO₂, whose shell is empty, and in LiCoO₂, whose cobalt has no moment, it is 6.5 eV where HSE06 gives 4.2.", "Where Ta has a partly filled d or f shell, its levels are less sure, since its structures and spins come from semilocal functionals, and a hybrid too can misplace such a shell.", "This Ta has no valence electron left to give once the defect's charge is −1, so at +1 the further holes are on the host's atoms. Only the nearest neighbours are listed, so longer bonds may be left out.", "Spin–orbit coupling is left out, though it is strong in the 5d shell of Ta, so any level or spin that involves that shell is less sure.", "The remaining notes are on the crystal's structure and ground state.", "In a wide-gap oxide of Ti, V, Nb, Ta, Mo or W, the gap in r²SCAN is typically 0 to 15% below the measured edge of absorption, by our tests."], "caution": "Some of these results are doubtful; see the notes after them.", "structure": {"cell": {"a": 10.745, "c": 3.692}, "sites": [["Mo", "6h", 0.1086, 0.461, 0.25], ["O", "6h", 0.0141, 0.2818, 0.25], ["O", "6h", 0.2153, 0.7155, 0.25], ["O", "6h", 0.5013, 0.422, 0.25]], "relaxed_in": "r²SCAN", "starting_structure": "a calculated one from the Open Quantum Materials Database"}, "values": {"host_band_gap_eV": 6.03, "transition_levels": [{"charges": "+2/+1", "above_valence_band_eV": 2.55, "below_conduction_band_eV": 3.48}, {"charges": "+1/0", "above_valence_band_eV": 2.95, "below_conduction_band_eV": 3.08}, {"charges": "0/-1", "above_valence_band_eV": 3.59, "below_conduction_band_eV": 2.44}]}, "ground_state": {"method": "r²SCAN", "program": "our DFT code", "energy_above_hull_meV_per_atom": 45, "magnetic_order": "none"}, "notes_on_the_results": {"notes": ["As the Fermi level rises through the gap, the defect's charge goes from +2 to +1, then 0, then −1. (+2/+1) lies 2.55 eV above the valence-band top and 3.48 eV below the conduction-band bottom. (+1/0) lies 2.95 eV above the valence-band top and 3.08 eV below the conduction-band bottom. (0/−1) lies 3.59 eV above the valence-band top and 2.44 eV below the conduction-band bottom.", "Counting from the valence-band top, the study from r²SCAN's energies, in HSE06's gap of 4.3 eV, has (+2/+1) at 1.24 eV; (+1/0) at 1.68 eV; (0/−1) at 1.96 eV. That puts (+2/+1) 3.08 eV, (+1/0) 2.64 eV and (0/−1) 2.37 eV below HSE06's conduction-band bottom.", "At a charge of −1, it has 4 O at 1.73 to 2.03 Å, where Mo had 4 O at 1.67 to 1.96 Å. At a charge of 0, with one unpaired electron and 68% of the atoms' spin on one O, it has 4 O at 1.78 to 1.99 Å, where Mo had 4 O at 1.67 to 1.96 Å. At a charge of +1, it has 6 O at 1.92 to 2.10 Å, where Mo had 5 O at 1.67 to 2.25 Å, and lies 0.5 Å off the site, and one O atom has moved 1.4 Å off its site, and two O have formed a bond of 1.51 Å. At a charge of +2, with one unpaired electron and 91% of the atoms' spin on two O, it has 6 O at 1.87 to 2.09 Å, where Mo had 4 O at 1.67 to 1.96 Å, and lies 0.6 Å off the site, and one O atom has moved 1.5 Å off its site, and two O have formed a bond of 1.37 Å.", "At a charge of 0, DD-RSH-CAM leaves a force of 2.6 eV/Å, net of any in the perfect cell, on an atom, so that state might gain up to some tenths of an eV by relaxing.", "The remaining notes are on the crystal's structure and ground state.", "The crystal lies 45 meV per atom above another structure of this formula, one from the Materials Project in space group P2_1/c.", "Another structure of this formula, a measured one (COD 9014987) in space group Pnma, lies 17 meV per atom below the crystal."]}, "run_times": {"this_property": ["Our DFT code, r²SCAN DFPT permittivity and Born charges with their ground state (24 atoms, 54 k-points, further k-points of its own for the field's response): 18 s on 16 vCPUs (AMD EPYC).", "Our DFT code, RPA@r²SCAN dielectric matrix at one q-point with its ground state (24 atoms, 3 k-points, 1,540 empty bands, 150 eV screening cutoff): 74 s on 16 vCPUs (Intel Xeon).", "Our DFT code, DD-RSH-CAM single point (24 atoms, 20 k-points): 60 s on 16 vCPUs (Intel Xeon).", "Our DFT code, DD-RSH-CAM's screened stand-in single point with band energies, 2 runs (24 atoms, 20 k-points): 64 s (bands at 1 k-point) and 2.3 min (bands at 2 k-points) on 16 vCPUs (Intel Xeon).", "Our DFT code, r²SCAN single point (24 atoms, 54 k-points): 16 s on 4 vCPUs (Intel Xeon).", "Our DFT code, HSE06 single point with band energies, 2 runs (24 atoms, 20 k-points): 56 s (bands at 1 k-point) and 1.8 min (bands at 2 k-points) on 16 vCPUs (Intel Xeon).", "Our DFT code, r²SCAN single point with band energies (24 atoms, 72 k-points, bands at 4 k-points): 12 s on 4 vCPUs (Intel Xeon).", "Our DFT code, r²SCAN DFPT Γ-point phonons, permittivity and Born charges with their ground state (24 atoms, 54 k-points, further k-points of its own for the field's response): 58 s on 16 vCPUs (AMD EPYC).", "pydefect, finite-size charge corrections, 20 runs: 2 to 4 s each on 4 vCPUs (Intel Xeon), summing to 47 s.", "Its runs, timed or not, include those on the perfect crystal, and the semilocal search for the defect's structures."]}}